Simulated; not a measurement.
{"formula": "Sc5Rh4Si10", "space_group": "P4/mbm", "property": "electric field gradients and quadrupole couplings", "method": {"name": "r²SCAN", "program": "dft", "known_error": "In our tests on 74 crystals, 83 quadrupole couplings of various elements lay typically 10% from the measured ones, and within 25% four times in five, though small ones can be far off."}, "notes": ["The gradients are for atoms at rest. Vzz is the tensor's principal value of largest size. A coupling is the size of eQVzz/h, for the isotope's tabulated quadrupole moment Q (Stone, IAEA, INDC(NDS)-0833, 2021). A site's number counts its element's sites in the structure's order."], "caution": "Some of these results are doubtful; see the notes after them.", "values": {"sites": {"Sc1": {"Vzz_1e21_V_per_m2": 1.54, "asymmetry": 0.0, "Vzz_axis": "along c", "isotope": "45Sc", "quadrupole_coupling_size_MHz": 8.21, "highest_NQR_line_MHz": 1.76}, "Sc2": {"Vzz_1e21_V_per_m2": -1.21, "asymmetry": 0.66, "Vzz_axis": "at right angles to c", "isotope": "45Sc", "quadrupole_coupling_size_MHz": 6.43, "highest_NQR_line_MHz": 1.32}, "Sc3": {"Vzz_1e21_V_per_m2": 1.49, "asymmetry": 0.43, "Vzz_axis": "at right angles to c", "isotope": "45Sc", "quadrupole_coupling_size_MHz": 7.92, "highest_NQR_line_MHz": 1.67}, "Rh": {"Vzz_1e21_V_per_m2": -3.45, "asymmetry": 0.26}, "Si1": {"Vzz_1e21_V_per_m2": 1.81, "asymmetry": 0.59}, "Si2": {"Vzz_1e21_V_per_m2": -4.59, "asymmetry": 0.05}, "Si3": {"Vzz_1e21_V_per_m2": 6.14, "asymmetry": 0.39}}}, "structure": {"cell": {"a": 12.341, "c": 4.044}, "sites": [["Sc", "2a", 0, 0, 0], ["Sc", "4h", 0.1137, 0.6137, 0.5], ["Sc", "4h", 0.3256, 0.8256, 0.5], ["Rh", "8i", 0.0205, 0.2458, 0], ["Si", "4g", 0.4341, 0.9341, 0], ["Si", "8i", 0.1637, 0.7992, 0], ["Si", "8j", 0.0039, 0.1537, 0.5]], "relaxed_in": "r²SCAN", "starting_structure": "a calculated one from the Materials Project"}, "ground_state": {"method": "r²SCAN", "program": "dft", "energy_above_hull_meV_per_atom": 32, "magnetic_order": "none"}, "notes_on_the_results": {"notes": ["At Rh, Si1, Si2 and Si3, a coarser mesh of k-points may change the gradient by up to a quarter, or by 0.04 × 10²¹ V/m² where it is small."]}, "run_times": {"this_property": ["r²SCAN single point with electric field gradients, 2 runs (38 atoms): 17 s (80 k-points) and 25 s (162 k-points) on 16 vCPUs (AMD EPYC)."]}}